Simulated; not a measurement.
{"formula": "RbBe2(BO3)F2", "space_group": "R32", "property": "Pockels effect", "method": {"name": "r²SCAN perturbation theory for χ⁽²⁾, the Raman tensors, the Born charges and the vibrations at Γ, in a clamped cell at 0 K and at low optical frequency", "program": "The DFT code, with our own scripts for combining those by Veithen, Gonze and Ghosez's formula", "known_error": "In our tests on ten bulk crystals with gaps over 1.5 eV in r²SCAN, a main entry was typically 16% from the measured one and 0.6 to 1.3 times it, but three or four times off against films of AlN and GaN, and other entries were rougher."}, "notes": ["r is in Voigt's notation, with x along a and z along c. Symmetry gives the entries that aren't listed, and all change sign in the inverted crystal.", "Each largest value is over all polarisations of the light and directions of the field. The field's sense, which isn't given, is the one that makes r positive, and its parts' signs follow that.", "A field E changes the refractive index n by −n³rE/2.", "A direction in square brackets is a lattice vector's.", "The remaining notes are on the crystal's structure and ground state.", "The gap in r²SCAN is typically 20 to 30% too narrow, by our tests."], "values": {"largest_r_pm_per_V": 0.49, "largest_n3r_pm_per_V": 1.61, "largest_n3r_over_the_permittivity_along_the_field_pm_per_V": 0.33, "of_the_largest_r": {"light_polarised": "at θ = 79° from z and φ = −30° from x", "field": "along [110]", "electrons_part_pm_per_V": 0.4, "ions_part_pm_per_V": 0.08, "clamped_permittivity_along_the_field": 4.83, "vibrations_that_give_most": [{"frequency_cm-1": 354, "part_pm_per_V": 0.09, "kinetic_energy": "70% on O and 24% on F"}, {"frequency_cm-1": 76, "part_pm_per_V": 0.05, "kinetic_energy": "44% on O and 36% on Rb"}, {"frequency_cm-1": 656, "part_pm_per_V": -0.04, "kinetic_energy": "71% on Be and 22% on O"}]}, "r_pm_per_V": {"r11": -0.47, "r41": 0.09}, "electrons_parts_pm_per_V": {"r11": -0.42, "r41": 0.0}, "ions_parts_pm_per_V": {"r11": -0.05, "r41": 0.09}, "refractive_indices_for_light_polarised": {"across c": 1.494, "along c": 1.422}}, "structure": {"cell": {"a": 4.442, "c": 19.744}, "sites": [["Rb", "3a", 0, 0, 0], ["Be", "6c", 0, 0, 0.1952], ["B", "3b", 0, 0, 0.5], ["O", "9e", 0.3087, 0, 0.5], ["F", "6c", 0, 0, 0.2725]], "relaxed_in": "r²SCAN", "starting_structure": "a measured one from the Crystallography Open Database"}, "ground_state": {"method": "r²SCAN", "program": "dft", "energy_above_hull_meV_per_atom": 0, "magnetic_order": "none"}, "notes_on_the_results": {"notes": ["The electrons' response keeps r²SCAN's own gap, which is about 6.8 eV on its k-mesh, though a mesh can miss the band edges. The cell is clamped, as above its acoustic resonances, so the part that a piezoelectric strain adds is left out.", "The product n³r is largest for about the same light and field as r.", "The ratio of n³r to the clamped permittivity along the field is largest for about the same light and field as r."]}, "run_times": {"this_property": ["r²SCAN DFPT Raman tensors and χ⁽²⁾ with their ground state (9 atoms, 4×4×4 k-mesh, 5×5×5 k-mesh for the density and further k-points of its own for the field's response): 15 s on 16 vCPUs (AMD EPYC).", "r²SCAN DFPT Γ-point phonons, permittivity and Born charges with their ground state (9 atoms, 108 k-points, further k-points of its own for the field's response): 15 s on 16 vCPUs (AMD EPYC).", "Together these used 8.0 vCPU-minutes."]}}